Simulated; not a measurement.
{"formula": "Mg3ZnO4", "space_group": "P-43m", "property": "Bader charges", "method": {"name": "r²SCAN, with Bader's analysis of the density", "program": "our DFT code", "known_error": "In our tests on over 100 crystals, our DFT code's and VASP's mean charges of an element differed by 0.01 e in the median, and by about 0.3 e at most, in perchlorates, where our DFT code's match a calculation with all the electrons."}, "notes": ["A Bader charge is not an oxidation state: in a salt it's usually smaller, and in an alloy it also counts how the atoms share the space.", "Our own script averages the atoms' charges, and gives any maximum of the density on a bond between two like atoms of a non-metal or metalloid to those atoms.", "The remaining notes are on the crystal's structure and ground state.", "The gap in r²SCAN is typically 20 to 30% too narrow, by our tests."], "caution": "The crystal's structure or ground state is in some doubt; see the notes after the results.", "values": {"mean_charges_e": {"Mg": 1.73, "Zn": 1.23, "O": -1.6}, "mean_basin_volumes_Å3": {"Mg": 5.1, "Zn": 11.2, "O": 17.1}}, "structure": {"cell": {"a": 4.557}, "sites": [["Mg", "3c", 0, 0.5, 0.5], ["Zn", "1a", 0, 0, 0], ["O", "4e", 0.2518, 0.2518, 0.2518]], "relaxed_in": "r²SCAN", "starting_structure": "a calculated one from the Alexandria database"}, "ground_state": {"method": "r²SCAN", "program": "our DFT code", "energy_above_hull_meV_per_atom": 107, "magnetic_order": "none"}, "notes_on_the_results": {"notes": ["The remaining notes are on the crystal's structure and ground state.", "Another structure of this formula, one from the Materials Project in space group Pm-3m, lies 85 meV per atom below the crystal."]}, "run_times": {"this_property": ["Our DFT code, r²SCAN single point with Bader charges (8 atoms, 500 k-points): 7 s on 4 vCPUs (AMD EPYC)."]}}